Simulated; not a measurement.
{"formula": "Rb2MnCl4", "space_group": "I4/mmm", "property": "surface energy and band edges", "of": {"face": "(0 0 1)", "termination": "Cl, with Rb at 0.25 Å beneath it as cut"}, "method": {"name": "r²SCAN+U+rVV10 (U = 1.7 eV on Mn) on a slab, with HSE06 for the band edges that are marked so", "program": "dft", "known_error": "Magnets with a gap are untested, and on ten faces of other crystals ionisation energies were on average 0.8 eV too low in r²SCAN and 0.4 eV off in HSE06, and up to 1.7 and 1.1 too low. No slab in those tests had a U."}, "notes": ["The slab was started in the crystal's magnetic order, and no other was tried at the face.", "The moments are sizes, for each element's outermost atoms, however deep those lie. Each is within a sphere whose radius is about 0.4 of its atom's shortest bond, so a change in that bond at the face changes the value by that alone.", "The cut breaks 8.0 Rb–Cl (3.23 Å) bonds per nm², for the two new faces together.", "With a U, the d or f electrons at a face may have several states, and no other was sought.", "The slab is bare and stoichiometric. A learned potential (PET-OMat) chose its cut and starting positions, from which r²SCAN+U+rVV10 relaxed it, with its middle held. A reconstruction may have been missed.", "The remaining notes are on the crystal's structure and ground state.", "In our tests on five chlorides and bromides, the gap in r²SCAN with a U was up to 1.5 eV too narrow.", "r²SCAN+U+rVV10 can choose the wrong magnetic order, or give one to a crystal that really has none."], "caution": "The crystal's structure or ground state is in some doubt; see the notes after the results.", "structure": {"cell": {"a": 5.015, "c": 16.096}, "sites": [["Rb", "4e", 0, 0, 0.3582], ["Mn", "2a", 0, 0, 0], ["Cl", "4c", 0, 0.5, 0], ["Cl", "4e", 0, 0, 0.1576]], "relaxed_in": "r²SCAN+U+rVV10 (U = 1.7 eV on Mn)", "starting_structure": "a measured one from the Crystallography Open Database", "slab": {"atoms": 42, "thickness_A": 24.1, "surface_cell": {"a": 7.09, "b": 7.09, "gamma": 90.0}}}, "values": {"surface_energy_J_per_m2": 0.17, "ionisation_energy_eV": 5.62, "electron_affinity_eV": 0.97, "ionisation_energy_hse06_eV": 6.15, "electron_affinity_hse06_eV": 0.75, "gap_at_face_eV": 4.65, "tensile_surface_stress_averaged_over_directions_N_per_m": 0.1, "outer_atoms_move_out_from_slab_middle_A": {"Cl": -0.01}, "moment_within_spheres_of_topmost_atoms_μB": {"Mn": 4.44}, "their_moment_within_spheres_in_the_crystal_μB": {"Mn": 4.45}}, "ground_state": {"method": "r²SCAN+U+rVV10", "program": "dft", "energy_above_hull_meV_per_atom": 0, "magnetic_order": "antiferromagnetic"}, "notes_on_the_results": {"notes": ["The remaining notes are on the crystal's structure and ground state.", "Only estimates put some other structures of this formula higher, so one may still be lower. They rest on stored DFT results in the DFT code's r²SCAN+U, shifted by a fit to the scale of the DFT code's r²SCAN+U+rVV10. Only the shift depends on structures that a learned potential relaxed."]}, "run_times": {"this_property": ["The learned potential PET-OMat, first guess at the structure, which DFT may not use (14 atoms): 11 s on 4 vCPUs (AMD EPYC).", "The learned potential PET-OMat, screening and relaxations of candidate slabs, 4 runs: from 53 s (at most 96 atoms, 1 face) to 5.2 min (at most 96 atoms, 12 faces) on 16 vCPUs (AMD EPYC), summing to 11 min.", "r²SCAN+U+rVV10 relaxation in a fixed cell, 6 runs (spin-polarised, cell with vacuum): from 15 s (28 atoms, 9 k-points, 3 steps) to 70 s (70 atoms, 4 k-points, 4 steps) on 16 vCPUs (AMD EPYC), summing to 4.5 min.", "r²SCAN+U+rVV10 single point, 8 runs (spin-polarised, cell with vacuum): from 15 s (28 atoms, 9 k-points) to 71 s (70 atoms, 6 k-points) on 16 vCPUs (AMD EPYC), summing to 4.0 min.", "r²SCAN+U+rVV10 single point, 4 runs (spin-polarised): from 14 s (14 atoms, 3×3×3 k-mesh) to 45 s (28 atoms, 4 k-points, cell with vacuum) on 4 vCPUs (AMD EPYC), summing to 95 s.", "r²SCAN+U+rVV10 single point with band energies, 3 runs (spin-polarised, cell with vacuum): from 49 s (42 atoms, 9 k-points, bands at 16 k-points) to 3.2 min (70 atoms, 6 k-points, bands at 17 k-points) on 16 vCPUs (AMD EPYC), summing to 5.5 min.", "r²SCAN+U+rVV10 single point with band energies (14 atoms, 3×3×3 k-mesh, bands at 1 k-point, spin-polarised): 12 s on 4 vCPUs (AMD EPYC).", "HSE06 single point with band energies (14 atoms, 3×3×3 k-mesh, bands at 3 k-points, spin-polarised): 28 s on 16 vCPUs (AMD EPYC).", "HSE06 single point, 3 runs (4 k-points, spin-polarised, cell with vacuum): from 85 s (28 atoms) to 2.7 min (42 atoms) on 16 vCPUs (AMD EPYC), summing to 5.6 min.", "Together these used 8.3 vCPU-hours.", "These runs were for 3 cuts of its faces together."]}}